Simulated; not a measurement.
{"formula": "Y8RuGa2", "space_group": "C2/m", "property": "relaxed structure and formation energy", "method": {"name": "r²SCAN", "program": "dft", "known_error": "On alloys and other crystals with few anions or none in our tests, it missed measured formation enthalpies by 0.05 eV per atom and volumes by 1.5% on average. Its competing phases and elements may have used any of our builds. Put on one zero, their energies agreed within 0.13 meV per atom in nine of ten, but about one magnetic run in fifty ended in another state."}, "notes": ["A learned potential took the relaxation's first steps, and DFT finished it. No distortion of lower symmetry was looked for, except any that an order of spins or orbitals brings, so the crystal may be unstable against one.", "The hull is built from a list of measured and predicted phases of these elements, in the same method. Most of those were relaxed by a learned potential and then loosely by DFT, which in a few left the potential's cell as it was.", "In our tests the cohesive energies of 22 transition metals missed by 0.4 eV per atom on average, and a compound carries its elements' errors in proportion.", "The states at the Fermi level are averaged over about 0.1 eV.", "A label such as Y1 counts that element's sites, in the structure's order.", "The formation energy is relative to hcp Y (ferromagnetic in r²SCAN, unlike the real metal; the moments lower that metal by about 40 meV per Y atom), hcp Ru and α-Ga.", "Our list of phases has no other structure of this formula, so none was compared."], "caution": "Some of these results are doubtful; see the notes after them.", "values": {"formation_energy_eV_per_atom": -0.328, "energy_above_hull_meV_per_atom": 76, "cohesive_energy_eV_per_atom": 4.41, "band_gap_eV": 0.0, "states_at_fermi_level_per_eV_per_atom": 0.65, "unenhanced_sommerfeld_coefficient_mJ_per_K2_per_mol_of_atoms": 1.54, "density_g_per_cm3": 5.37, "volume_Å3_per_atom": 26.75, "magnetic_order": "ferromagnetic", "kind_of_order_is_decided_in_this_method": false, "net_moment_μB_per_formula_unit": 1.23, "dimensions_of_bonding": 3, "is_polar": false, "nearest_neighbours_Å": {"Y–Ru": 2.87, "Y–Ga": 2.94}, "neighbours": {"Y1": "1 Ru at 3.02 Å, 10 Y at 3.37 to 3.74 Å and 2 Ga at 3.41 Å", "Y2": "1 Ru at 2.87 Å, 3 Ga (2 at 3.05 and 1 at 3.06 Å) and 7 Y at 3.37 to 3.64 Å", "Y3": "4 Ga (1 at 2.94, 2 at 3.25 and 1 at 3.75 Å) and 8 Y at 3.37 to 3.69 Å", "Y4": "2 Ru at 2.95 Å, 1 Ga at 3.04 Å and 8 Y at 3.16 to 3.74 Å", "Ru": "8 Y (2 at 2.87, 4 at 2.95 and 2 at 3.02 Å) [cube]", "Ga": "10 Y at 2.94 to 3.75 Å"}, "lowest_mixture_of_other_formulas": [{"formula": "Y3Ga2", "space_group": "I4/mcm", "share_of_atoms": 0.455, "formation_energy_eV_per_atom": -0.653, "structure_is_from": "the Materials Project"}, {"formula": "Y3Ru", "space_group": "Pnma", "share_of_atoms": 0.364, "formation_energy_eV_per_atom": -0.293, "structure_is_from": "the Materials Project"}, {"formula": "Y", "share_of_atoms": 0.182}], "energy_above_that_mixture_meV_per_atom": 76}, "structure": {"cell": {"a": 18.289, "b": 4.985, "c": 6.653, "beta": 104.05}, "sites": [["Y", "4i", 0.0879, 0, 0.4467], ["Y", "4i", 0.1542, 0, 0.9728], ["Y", "4i", 0.2928, 0, 0.6813], ["Y", "4i", 0.4748, 0, 0.2106], ["Ru", "2a", 0, 0, 0], ["Ga", "4i", 0.3135, 0, 0.256]], "relaxed_in": "r²SCAN", "before_relaxation": {"source": "a calculated one from the Alexandria database", "space_group": "C2/m", "cell": {"a": 17.883, "b": 5.048, "c": 6.709, "beta": 103.35}, "sites": [["Y", "4i", 0.0892, 0, 0.4423], ["Y", "4i", 0.1541, 0, 0.9628], ["Y", "4i", 0.2959, 0, 0.6912], ["Y", "4i", 0.4753, 0, 0.217], ["Ru", "2a", 0, 0, 0], ["Ga", "4i", 0.3093, 0, 0.2599]]}}, "notes_on_the_results": {"notes": ["The magnetic order is undecided, since the lowest states are too close to rank with confidence. DFT often gives a metal weak moments that the real one lacks, so this one's may not be real."]}, "run_times": {"relaxation_and_ground_state": ["The learned potential PET-MAD, first guess at the structure, which DFT may not use (11 atoms): 16 s on 4 vCPUs (AMD EPYC).", "r²SCAN single point, 2 runs (11 atoms): 13 s (120 k-points, light settings) and 32 s (36 k-points, spin-polarised) on 4 vCPUs (AMD EPYC).", "r²SCAN single point, 11 runs: from 10 s (11 atoms, 320 k-points) to 83 s (22 atoms, 60 k-points, spin-polarised, light settings) on 16 vCPUs (AMD EPYC), summing to 5.3 min.", "r²SCAN relaxation, 3 runs (11 atoms): from 16 s (144 k-points, 5 steps) to 53 s (144 k-points, spin-polarised, 7 steps) on 16 vCPUs (AMD EPYC), summing to 93 s.", "r²SCAN single point with band energies (11 atoms, 320 k-points, bands at 233 k-points, spin-polarised): 64 s on 16 vCPUs (AMD EPYC).", "Together these used 2.2 vCPU-hours."]}}